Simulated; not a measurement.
{"formula": "RbNaOsCl6", "space_group": "C2", "property": "altermagnetism and spin splitting", "method": {"name": "r²SCAN+rVV10", "program": "dft", "known_error": "Its classing of a given order agreed with a second analysis for all 137 antiferromagnets in our tests, so it is as sure as the calculated order and structure."}, "notes": ["These values belong to the calculated collinear order, which may well not be the real one, and another order would have others.", "The values leave out spin–orbit coupling.", "The remaining notes are on the crystal's structure and ground state.", "Without a U, the gap in r²SCAN+rVV10 of a compound with moments on an open d shell can be several times too narrow.", "The magnetic orders were compared without spin–orbit coupling, which is strong on Os, and can change which is lowest.", "r²SCAN+rVV10 can choose the wrong magnetic order, or give one to a crystal that really has none."], "caution": "The crystal's structure or ground state is in some doubt; see the notes after the results.", "structure": {"cell": {"a": 6.918, "b": 11.239, "c": 6.883, "beta": 91.54}, "sites": [["Rb", "2a", 0, 0, 0], ["Na", "2b", 0, 0.6831, 0.5], ["Os", "2b", 0, 0.3348, 0.5], ["Cl", "4c", 0.146, 0.484, 0.6888], ["Cl", "4c", 0.1576, 0.1915, 0.692], ["Cl", "4c", 0.2401, 0.8289, 0.7137]], "relaxed_in": "r²SCAN+rVV10", "starting_structure": "a calculated one from the Alexandria database"}, "values": {"is_altermagnet": false, "largest_spin_moment_within_a_sphere_μB": 1.2}, "ground_state": {"method": "r²SCAN+rVV10", "program": "dft", "energy_above_hull_meV_per_atom": 75, "magnetic_order": "antiferromagnetic"}, "notes_on_the_results": {"notes": ["In the calculated order, spins are opposed in all of the Os–Os pairs at 6.60 Å and in all at 6.88 Å. The real crystal's pattern can be another.", "It isn't an altermagnet, since a translation takes one spin's atoms to the other's, which makes the two spins' bands the same at every k-point. None of the orders that were searched is one.", "The remaining notes are on the crystal's structure and ground state.", "The crystal's relaxation began in space group P312 with 9 atoms in the primitive cell, and didn't keep that symmetry.", "By the formula's charges, its Os has four 5d electrons, and in an octahedron spin–orbit coupling usually leaves such an ion with no moment (J = 0). So the real crystal may well have no moments on Os, and no order of them. In our tests K₂OsBr₆ and Ba₂YIrO₆ kept their moments even with the coupling, though both are really non-magnetic (Warzanowski et al., doi:10.1103/PhysRevB.108.125120, 2023; and Hammerath et al., arXiv:1707.06027, 2017)."]}}